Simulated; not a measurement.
{"material": "amorphous Al₀.₅Sc₀.₅O₁.₀₉N₀.₂₇ on GaN", "family": "amorphous insulators on GaN and silicon carbide", "design": {"channel": "GaN", "host": "Al", "guest": "Sc", "share": 0.5, "nitrogen": 0.2}, "what": "one cell of amorphous Al₀.₅Sc₀.₅O₁.₀₉N₀.₂₇", "formula": "Al25Sc25N14O54", "method": "Quenched from the melt with the learned potential PET-MAD, which also gave the vibrations, and relaxed with its cell in r²SCAN (our DFT code). The gap with vibrations is from one snapshot, so its difference from the gap at rest is noisy. A gap is at Γ. It passes over one filled level for every 20 anions, and up to as many empty ones that are spread over fewer than ten atoms. The optical permittivity is from r²SCAN in VASP.", "check_against_measurements": {"summary": "Barriers for holes were compared with 18 photoemission values from three groups, mostly of simple oxides on GaN. A change of insulator within one group's values was 0.63 eV off, against 1.03 eV for predicting no change, but among the metal oxides alone it was hardly better than predicting no change. Barriers for electrons failed the same check (1.6 eV off, no better than no change), and oxynitrides, the interface's own dipole and the other properties are unchecked.", "properties": {"barrier for holes": {"bar": "missed, with an error in a change of 0.63 eV, where 0.5 was allowed and predicting no change gives 1.03", "least_change_taken_as_resolved": "0.65 eV"}}, "failed": {"barrier for electrons": "an error in a change of 1.63 eV, against a bar of 0.50 and 1.60 for predicting no change"}}, "known_limit": "Against 12 measured cases on GaN and SiC, ten of this method's conduction edges were within about 0.8 eV, as often high as low. MgO's was about 3 eV too low, and that of an oxide of Al and Ti 1.5 eV too high. So a change in the barrier for electrons between insulators was no better than predicting none.", "caveats": ["By our own rule, a cell is partly crystallised if its cations' strongest Bragg peak is over half a perfect crystal's. Glassy ones have 0.15 to 0.4 of it, and some lie between.", "The hybrid's gaps of these glasses can miss those of real films by about 2 eV either way. Silica's is 9.9 eV against a measured 8.9 (Afanas'ev and Stesmans, 2000), and MgO's barriers on GaN are 2.3 eV for holes and 0.1 for electrons, against a measured 1.2 and 2.8 (Supardan and colleagues, 2019)."], "quench_ps": 13.8, "partly_crystallised": false, "gap_ev": {"r2scan": 3.289, "hse06": 4.235, "dielectric_dependent_pbe0": 5.132, "dielectric_dependent_pbe0_with_vibrations": 5.017}, "cations": {"Al": {"anions_around": 4.2, "median_bond_angstrom": 1.805}, "Sc": {"anions_around": 5.4, "median_bond_angstrom": 2.113}}, "largest_force_left_ev_angstrom": 0.042, "structure_from_learned_potential": {"lattice_angstrom": [[11.469, 0.0, 0.0], [0.0, 11.469, 0.0], [0.0, 0.0, 11.469]], "sites_fractional": [["O", 0.2397, 0.5102, 0.5683], ["Sc", 0.5459, 0.3955, 0.0164], ["O", 0.2867, 0.0912, 0.5699], ["O", 0.6679, 0.9952, 0.8823], ["O", 0.865, 0.2688, 0.6402], ["N", 0.3013, 0.1598, 0.1249], ["Al", 0.2844, 0.6592, 0.5891], ["Al", 0.0182, 0.9765, 0.7494], ["Sc", 0.228, 0.8125, 0.3182], ["O", 0.1828, 0.1413, 0.3192], ["O", 0.04, 0.9607, 0.6014], ["Sc", 0.6623, 0.097, 0.0216], ["Al", 0.8893, 0.4406, 0.2424], ["O", 0.5816, 0.8163, 0.5179], ["Al", 0.8454, 0.6652, 0.5859], ["Al", 0.5044, 0.3006, 0.7509], ["Al", 0.6056, 0.684, 0.9586], ["Al", 0.7895, 0.7631, 0.3692], ["Al", 0.3581, 0.0602, 0.7025], ["O", 0.8927, 0.7964, 0.2585], ["O", 0.8321, 0.5363, 0.6842], ["O", 0.0835, 0.9134, 0.3842], ["Al", 0.4348, 0.5614, 0.1486], ["O", 0.6707, 0.275, 0.7877], ["Al", 0.2592, 0.7298, 0.0959], ["O", 0.5463, 0.4206, 0.6606], ["Sc", 0.0537, 0.8075, 0.5276], ["Al", 0.996, 0.7199, 0.1754], ["Sc", 0.7504, 0.8033, 0.1271], ["O", 0.491, 0.9539, 0.2135], ["N", 0.9396, 0.5687, 0.1574], ["O", 0.7777, 0.7721, 0.6758], ["Sc", 0.1028, 0.4241, 0.4469], ["O", 0.4827, 0.0922, 0.9889], ["Sc", 0.9008, 0.5713, 0.983], ["Al", 0.2851, 0.2447, 0.5488], ["O", 0.4481, 0.3261, 0.8924], ["O", 0.549, 0.5213, 0.3964], ["N", 0.2925, 0.5659, 0.079], ["Sc", 0.1192, 0.0763, 0.4781], ["Sc", 0.6255, 0.3054, 0.2461], ["Sc", 0.494, 0.7697, 0.6728], ["N", 0.1239, 0.2659, 0.5403], ["O", 0.6898, 0.2976, 0.0677], ["O", 0.767, 0.6996, 0.9672], ["N", 0.9428, 0.3759, 0.3821], ["N", 0.0106, 0.1361, 0.7711], ["O", 0.3362, 0.3223, 0.6732], ["O", 0.8375, 0.1492, 0.9638], ["Al", 0.041, 0.7895, 0.9016], ["Sc", 0.0322, 0.2385, 0.2813], ["O", 0.1601, 0.2714, 0.9292], ["O", 0.5948, 0.8063, 0.054], ["O", 0.6677, 0.7431, 0.2776], ["O", 0.9181, 0.9101, 0.8536], ["O", 0.1287, 0.8834, 0.8076], ["N", 0.0633, 0.4113, 0.7388], ["Sc", 0.1382, 0.5187, 0.1625], ["Sc", 0.3045, 0.2821, 0.2679], ["Al", 0.2251, 0.571, 0.9373], ["Sc", 0.3443, 0.199, 0.9512], ["O", 0.2372, 0.9203, 0.1863], ["Sc", 0.8019, 0.1495, 0.7702], ["N", 0.4419, 0.9294, 0.7398], ["O", 0.7706, 0.6233, 0.4525], ["Al", 0.6997, 0.4973, 0.4044], ["O", 0.7124, 0.3799, 0.4995], ["O", 0.5562, 0.1577, 0.1904], ["O", 0.7157, 0.1877, 0.3424], ["O", 0.0054, 0.643, 0.5996], ["O", 0.2144, 0.7489, 0.4888], ["O", 0.7364, 0.446, 0.2653], ["O", 0.0908, 0.501, 0.9823], ["Sc", 0.9308, 0.0056, 0.0352], ["O", 0.4844, 0.1504, 0.7215], ["Al", 0.5754, 0.0247, 0.7569], ["Al", 0.0213, 0.2651, 0.6682], ["Al", 0.8395, 0.2894, 0.0287], ["Sc", 0.3023, 0.8495, 0.8486], ["N", 0.715, 0.0309, 0.6703], ["O", 0.7589, 0.9363, 0.384], ["Al", 0.9832, 0.5534, 0.7231], ["Sc", 0.7506, 0.837, 0.8289], ["O", 0.1045, 0.0428, 0.0027], ["Al", 0.4682, 0.8228, 0.1369], ["O", 0.3708, 0.311, 0.4373], ["Al", 0.2259, 0.4297, 0.704], ["O", 0.955, 0.1235, 0.4112], ["N", 0.146, 0.6978, 0.2144], ["O", 0.9229, 0.3116, 0.1543], ["Al", 0.4357, 0.0762, 0.1365], ["Sc", 0.7269, 0.3968, 0.6702], ["O", 0.2682, 0.088, 0.8274], ["Al", 0.174, 0.0562, 0.1558], ["O", 0.3657, 0.8197, 0.0186], ["N", 0.1631, 0.3852, 0.2809], ["Sc", 0.5233, 0.7003, 0.3862], ["O", 0.4654, 0.3971, 0.1823], ["O", 0.4304, 0.6406, 0.542], ["Sc", 0.6544, 0.03, 0.2776], ["O", 0.9723, 0.808, 0.0461], ["Sc", 0.7312, 0.9023, 0.5582], ["O", 0.882, 0.7971, 0.4906], ["O", 0.8998, 0.3922, 0.9305], ["O", 0.1803, 0.7236, 0.9505], ["Al", 0.0566, 0.3788, 0.8981], ["N", 0.4113, 0.7092, 0.239], ["Sc", 0.8335, 0.2539, 0.4585], ["Al", 0.1267, 0.1308, 0.8799], ["O", 0.3191, 0.7329, 0.7189], ["O", 0.5905, 0.7369, 0.8161], ["O", 0.0098, 0.065, 0.1894], ["Sc", 0.9276, 0.9742, 0.3168], ["O", 0.2761, 0.517, 0.8115], ["N", 0.5472, 0.5622, 0.0314], ["N", 0.7641, 0.9868, 0.1361], ["O", 0.981, 0.6538, 0.843], ["Sc", 0.4421, 0.459, 0.5261]]}, "structure_after_r2scan": {"lattice_angstrom": [[11.321, 0.105, 0.068], [0.105, 11.249, 0.096], [0.068, 0.096, 11.753]], "sites_fractional": [["O", 0.243, 0.513, 0.5732], ["Sc", 0.5458, 0.3828, 0.014], ["O", 0.286, 0.0922, 0.5824], ["O", 0.6699, 0.9955, 0.8734], ["O", 0.8634, 0.2706, 0.6377], ["N", 0.2853, 0.1523, 0.1252], ["Al", 0.2895, 0.6629, 0.588], ["Al", 0.0157, 0.9731, 0.7428], ["Sc", 0.2298, 0.8007, 0.3138], ["O", 0.1995, 0.1462, 0.3452], ["O", 0.0311, 0.9577, 0.5978], ["Sc", 0.67, 0.0891, 0.0131], ["Al", 0.8891, 0.4373, 0.2412], ["O", 0.5862, 0.821, 0.5126], ["Al", 0.8424, 0.6663, 0.5808], ["Al", 0.4919, 0.3089, 0.7542], ["Al", 0.6057, 0.6797, 0.9574], ["Al", 0.7857, 0.769, 0.3684], ["Al", 0.3621, 0.0634, 0.7086], ["O", 0.8929, 0.797, 0.2593], ["O", 0.8271, 0.5384, 0.6811], ["O", 0.0879, 0.912, 0.3816], ["Al", 0.4361, 0.5599, 0.1442], ["O", 0.67, 0.2821, 0.7954], ["Al", 0.2543, 0.74, 0.0933], ["O", 0.5409, 0.4241, 0.6611], ["Sc", 0.0536, 0.8059, 0.5222], ["Al", 0.9941, 0.7166, 0.1765], ["Sc", 0.7517, 0.7965, 0.1263], ["O", 0.4973, 0.9583, 0.1991], ["N", 0.9361, 0.5671, 0.1556], ["O", 0.7757, 0.7767, 0.6703], ["Sc", 0.1065, 0.4253, 0.4438], ["O", 0.4974, 0.136, 0.0216], ["Sc", 0.9045, 0.5706, 0.9857], ["Al", 0.2818, 0.2479, 0.5576], ["O", 0.4363, 0.3344, 0.8927], ["O", 0.5467, 0.5208, 0.3901], ["N", 0.2933, 0.5696, 0.0759], ["Sc", 0.1227, 0.0781, 0.4833], ["Sc", 0.6178, 0.3102, 0.2503], ["Sc", 0.5023, 0.7687, 0.6688], ["N", 0.1201, 0.27, 0.5442], ["O", 0.6884, 0.2824, 0.082], ["O", 0.7683, 0.6965, 0.9643], ["N", 0.9466, 0.3761, 0.3785], ["N", 0.0126, 0.1346, 0.7669], ["O", 0.3298, 0.3194, 0.6835], ["O", 0.8422, 0.147, 0.9639], ["Al", 0.0385, 0.7919, 0.8981], ["Sc", 0.0472, 0.2362, 0.2794], ["O", 0.1547, 0.2631, 0.9294], ["O", 0.597, 0.8032, 0.0509], ["O", 0.6659, 0.7477, 0.2774], ["O", 0.9177, 0.9077, 0.8519], ["O", 0.1302, 0.8811, 0.799], ["N", 0.0601, 0.4119, 0.7437], ["Sc", 0.1422, 0.5119, 0.1602], ["Sc", 0.3175, 0.27, 0.2844], ["Al", 0.2241, 0.5739, 0.9391], ["Sc", 0.3361, 0.2045, 0.9584], ["O", 0.2316, 0.8966, 0.1657], ["Sc", 0.8037, 0.1526, 0.7709], ["N", 0.451, 0.9294, 0.7386], ["O", 0.7669, 0.6248, 0.4516], ["Al", 0.6995, 0.497, 0.4036], ["O", 0.7075, 0.3773, 0.4982], ["O", 0.5015, 0.1726, 0.2629], ["O", 0.7244, 0.1883, 0.3285], ["O", 0.0039, 0.6423, 0.598], ["O", 0.2187, 0.7478, 0.4841], ["O", 0.7357, 0.4459, 0.268], ["O", 0.091, 0.4984, 0.9827], ["Sc", 0.9291, 0.9982, 0.0369], ["O", 0.4868, 0.1554, 0.7275], ["Al", 0.5824, 0.028, 0.749], ["Al", 0.0194, 0.2692, 0.669], ["Al", 0.8405, 0.2842, 0.0373], ["Sc", 0.3067, 0.849, 0.8437], ["N", 0.7191, 0.043, 0.6626], ["O", 0.7582, 0.9419, 0.3807], ["Al", 0.9783, 0.5564, 0.7235], ["Sc", 0.7528, 0.8262, 0.8263], ["O", 0.1025, 0.0259, 0.9898], ["Al", 0.4671, 0.8256, 0.1291], ["O", 0.3679, 0.3169, 0.45], ["Al", 0.2232, 0.4359, 0.7085], ["O", 0.9615, 0.1242, 0.4054], ["N", 0.1438, 0.6887, 0.2176], ["O", 0.928, 0.3077, 0.1562], ["Al", 0.4325, 0.0927, 0.154], ["Sc", 0.7228, 0.3964, 0.6676], ["O", 0.2772, 0.0815, 0.8375], ["Al", 0.1721, 0.036, 0.1276], ["O", 0.3707, 0.8177, 0.0088], ["N", 0.172, 0.3826, 0.2836], ["Sc", 0.5225, 0.7039, 0.3816], ["O", 0.4631, 0.3962, 0.1785], ["O", 0.4363, 0.6443, 0.5387], ["Sc", 0.6508, 0.0343, 0.2793], ["O", 0.9666, 0.8038, 0.0456], ["Sc", 0.7342, 0.911, 0.5543], ["O", 0.8803, 0.7986, 0.4856], ["O", 0.896, 0.3908, 0.9381], ["O", 0.1759, 0.7289, 0.9531], ["Al", 0.0532, 0.3776, 0.8992], ["N", 0.4103, 0.7121, 0.2352], ["Sc", 0.8356, 0.2529, 0.4539], ["Al", 0.1272, 0.1222, 0.8738], ["O", 0.3255, 0.7367, 0.7123], ["O", 0.5935, 0.7304, 0.8158], ["O", 0.021, 0.0585, 0.1845], ["Sc", 0.9334, 0.9756, 0.3148], ["O", 0.2698, 0.5261, 0.8114], ["N", 0.5543, 0.5532, 0.0315], ["N", 0.7634, 0.9856, 0.1345], ["O", 0.9786, 0.6563, 0.8401], ["Sc", 0.4443, 0.4608, 0.5237]]}, "run_times": ["r²SCAN and HSE06 on the channel's crystal in our DFT code (4 atoms): 11 s on 16 vCPUs (Intel Xeon).", "melt, quench and vibrations of the glass with PET-MAD, 6 runs (118 atoms): 1,931 to 2,620 s each on 4 vCPUs (AMD EPYC).", "r²SCAN relaxation of the glass in our DFT code, 6 runs (118 atoms): 122 to 388 s each on 16 vCPUs (AMD EPYC).", "levels of the glass in our DFT code, once with HSE06 and twice with dielectric-dependent PBE0, 6 runs (118 atoms): 204 to 395 s each on 16 vCPUs (AMD EPYC, Intel Xeon).", "melt and quench of the insulator on the channel with PET-MAD, 10 runs (299 atoms): 754 to 1,615 s each on 16 vCPUs (AMD EPYC, Intel Xeon).", "r²SCAN relaxation of the stack in our DFT code, 10 runs (389 atoms): 342 to 970 s each on 16 vCPUs (Intel Xeon)."]}